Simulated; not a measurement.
{"formula": "BaZrGe2O7", "space_group": "C2", "property": "electronic permittivity and Born charges", "method": {"name": "HSE06 perturbation theory, with the ions held, on the structure from r²SCAN", "program": "dft", "known_error": "In our tests of HSE06 on 19 crystals without moments, the electronic permittivity was typically 2% from the measured one, and at worst 35% too low."}, "notes": ["The indices and the reflectance, at normal incidence, hold well below the gap and above the vibrations, and the polarisability is by Clausius and Mossotti's relation. A single permittivity is a mean over directions, and the single index and the reflectance follow from the mean electronic permittivity. The principal indices are listed lowest first, and the birefringence is their spread.", "Tensors have x along a and y in the plane of a and b, and a Born tensor is that of the atom at its site's listed position, with a row for each direction of the field. An element's sites are numbered in the structure's order.", "The structure's stability wasn't tested in HSE06.", "The remaining notes are on the crystal's structure and ground state.", "The gap in r²SCAN is typically 20 to 30% too narrow, by our tests."], "values": {"electronic_permittivity": 3.36, "refractive_index": 1.83, "principal_refractive_indices": [1.811, 1.829, 1.862], "birefringence": 0.052, "reflectance_below_the_gap": 0.087, "electronic_polarisability_Å3_per_formula_unit": 16.8, "electronic_permittivity_tensor": [[3.44, 0, 0.07], [0, 3.35, 0], [0.07, 0, 3.31]], "born_charges_e": [{"site": "Ba", "mean": 2.69, "tensor": [[2.9, 0, 0.35], [0, 2.82, 0], [0.3, 0, 2.36]]}, {"site": "Zr", "mean": 5.42, "tensor": [[5.78, 0, -0.05], [0, 5.26, 0], [0.24, 0, 5.24]]}, {"site": "Ge", "mean": 3.64, "tensor": [[3.71, -0.32, 0.04], [-0.36, 3.46, -0.3], [-0.07, -0.12, 3.75]]}, {"site": "O1", "mean": -2.06, "tensor": [[-3.07, 0, 0.41], [0, -1.5, 0], [0.53, 0, -1.6]]}, {"site": "O2", "mean": -2.17, "tensor": [[-1.76, -0.26, -0.78], [-0.21, -2.17, -0.29], [-0.84, -0.4, -2.58]]}, {"site": "O3", "mean": -2.22, "tensor": [[-1.82, 0.61, -0.39], [0.72, -2.8, 1.17], [-0.44, 1.02, -2.03]]}, {"site": "O4", "mean": -2.29, "tensor": [[-2.94, -0.42, 0.77], [-0.37, -1.78, 0.65], [0.81, 0.7, -2.14]]}]}, "structure": {"cell": {"a": 7.39, "b": 8.972, "c": 4.878, "beta": 98.95}, "sites": [["Ba", "2a", 0, 0, 0], ["Zr", "2a", 0, 0.587, 0], ["Ge", "4c", 0.2139, 0.2656, 0.433], ["O", "2b", 0, 0.1872, 0.5], ["O", "4c", 0.1349, 0.7664, 0.2594], ["O", "4c", 0.1669, 0.4296, 0.2391], ["O", "4c", 0.2057, 0.628, 0.7733]], "relaxed_in": "r²SCAN", "starting_structure": "a calculated one from the Alexandria database"}, "ground_state": {"method": "r²SCAN", "program": "dft", "energy_above_hull_meV_per_atom": 49, "magnetic_order": "none"}, "run_times": {"this_property": ["HSE06 single point (11 atoms, 16 k-points): 8 s on 16 vCPUs (AMD EPYC).", "HSE06 DFPT permittivity and Born charges with their ground state (11 atoms, 16 k-points, further k-points of its own for the field's response): 77 s on 16 vCPUs (Intel Xeon).", "Together these used 23 vCPU-minutes."]}}